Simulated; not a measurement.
{"formula": "C19H14Cl2O2", "space_group": "P-1", "property": "Bader charges", "method": {"name": "r²SCAN+rVV10, with Bader's analysis of an all-electron density by linearised augmented plane waves (LAPW), on the structure that was relaxed by PAW", "program": "dft", "known_error": "We give no figure for the error by LAPW, which is used since the crystal has a C–C bond under 1.3 Å. How the electrons of a short C–C bond, triple or double, are divided between its two carbons is sensitive to the method and the basis, so those carbons' own charges are less sure than an element's mean."}, "notes": ["Sites are numbered by element in the order of the structure's list, and are given only where an element's atoms differ by 0.05 e or more.", "A Bader charge is not an oxidation state: in a salt it's usually smaller, and in an alloy it also counts how the atoms share the space.", "Our own script averages the atoms' charges, and gives any maximum of the density on a bond between two like atoms of a non-metal or metalloid to those atoms.", "The remaining notes are on the crystal's structure and ground state.", "In a crystal of molecules, the gap in r²SCAN+rVV10 was typically 35 to 45% narrower than by G₀W₀ in our tests."], "values": {"mean_charges_e": {"C": 0.1, "H": 0.07, "O": -1.13, "Cl": -0.28}, "charges_of_unlike_sites_e": {"C1": -0.01, "C2": 0.02, "C3": 0.52, "C4": 0.59, "C5": -0.35, "C6": 0.05, "C7": 0.0, "C8": 0.02, "C9": 0.02, "C10": 0.05, "C11": 0.02, "C12": -0.02, "C13": 0.02, "C14": -0.01, "C15": 0.02, "C16": 0.51, "C17": 0.08, "C18": 0.59, "C19": -0.33, "H1": 0.06, "H2": 0.05, "H3": 0.06, "H4": 0.05, "H5": 0.06, "H6": 0.19, "H7": 0.07, "H8": 0.17, "H9": 0.09, "H10": 0.05, "H11": 0.06, "H12": 0.03, "H13": 0.02, "H14": 0.06}, "mean_basin_volumes_Å3": {"C": 10.7, "H": 6.1, "O": 13.4, "Cl": 31.2}}, "structure": {"cell": {"a": 8.306, "b": 9.639, "c": 11.099, "alpha": 86.39, "beta": 71.69, "gamma": 65.38}, "sites": [["C", "2i", 0.0042, 0.1378, 0.1086], ["C", "2i", 0.079, 0.0078, 0.1701], ["C", "2i", 0.1057, 0.1536, 0.9865], ["C", "2i", 0.1322, 0.6001, 0.018], ["C", "2i", 0.1607, 0.478, 0.1029], ["C", "2i", 0.1554, 0.1334, 0.5391], ["C", "2i", 0.1787, 0.3755, 0.1724], ["C", "2i", 0.2102, 0.1585, 0.6385], ["C", "2i", 0.2194, 0.9875, 0.4841], ["C", "2i", 0.2532, 0.8946, 0.1076], ["C", "2i", 0.2834, 0.0395, 0.9234], ["C", "2i", 0.3178, 0.5178, 0.6848], ["C", "2i", 0.3301, 0.0365, 0.6863], ["C", "2i", 0.3394, 0.8641, 0.5306], ["C", "2i", 0.3554, 0.9095, 0.9855], ["C", "2i", 0.3935, 0.8882, 0.6314], ["C", "2i", 0.3936, 0.0622, 0.7929], ["C", "2i", 0.4179, 0.3793, 0.3708], ["C", "2i", 0.4394, 0.5624, 0.6576], ["H", "2i", 0.0005, 0.9952, 0.2651], ["H", "2i", 0.1325, 0.7747, 0.842], ["H", "2i", 0.1327, 0.5594, 0.928], ["H", "2i", 0.1558, 0.2731, 0.6818], ["H", "2i", 0.1768, 0.9685, 0.4062], ["H", "2i", 0.1947, 0.2854, 0.2347], ["H", "2i", 0.2436, 0.6397, -0.0028], ["H", "2i", 0.207, 0.4818, 0.7116], ["H", "2i", 0.3102, 0.4474, 0.3284], ["H", "2i", 0.3513, 0.3858, 0.4739], ["H", "2i", 0.3876, 0.7506, 0.4871], ["H", "2i", 0.3837, 0.1788, 0.7923], ["H", "2i", 0.4594, 0.0153, 0.2254], ["H", "2i", 0.4924, 0.8201, 0.9392], ["O", "2i", 0.0451, 0.2782, 0.9202], ["O", "2i", 0.4896, 0.2264, 0.3169], ["Cl", "2i", 0.0009, 0.2889, 0.4839], ["Cl", "2i", 0.3472, 0.7305, 0.1841]], "relaxed_in": "r²SCAN+rVV10", "starting_structure": "a measured one from the Crystallography Open Database"}, "ground_state": {"method": "r²SCAN+rVV10", "program": "dft", "energy_above_hull_meV_per_atom": 346, "magnetic_order": "none"}, "notes_on_the_results": {"notes": ["The DFT code warned that the density is so flat near the carbons of a short C–C bond that a maximum could easily appear or vanish there, and that even a small error or strain could then change such an atom's charge by over 1 e."]}, "run_times": {"this_property": ["r²SCAN+rVV10 all-electron LAPW single point with Bader charges (74 atoms, 60 k-points): 14 min on 16 vCPUs (Intel Xeon)."]}}